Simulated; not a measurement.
{"formula": "CuRh2S4", "space_group": "Fd-3m", "property": "sound speeds, the Debye temperature, and rough estimates of the thermal conductivity", "method": {"name": "Christoffel's equation for sound, starting from the crystal as relaxed in r²SCAN+D4", "program": "dft", "run_in": "r²SCAN+D4", "by_quantity": ["Debye temperature, longitudinal speed of sound, transverse speed of sound: r²SCAN+D4, from the elastic constants"], "in_general": "The elastic constants, from strained cells in the ground state's own method, give the speeds and the Debye temperature. Cahill's model gives the conductivity of a glass, and Slack's formula a rough one for the crystal, with no scattering calculated and the anharmonicity guessed from Poisson's ratio. In our test on 51 measured crystals, with r²SCAN's elastic constants, Slack's was typically off by a factor of 2.6, either way. The ground state's own program gives the stresses. Our own scripts fit the elastic constants to them, and apply the published formulas."}, "structure": {"origin_choice": 2, "cell": {"a": 9.764}, "sites": [["Cu", "8a", 0.125, 0.125, 0.125], ["Rh", "16d", 0.5, 0.5, 0.5], ["S", "32e", 0.2585, 0.2585, 0.2585]], "relaxed_in": "r²SCAN+D4", "starting_structure": "a measured one from the Crystallography Open Database"}, "values": {"longitudinal_sound_speed_of_a_polycrystal_in_km/s": 5.54, "shear_sound_speed_of_a_polycrystal_in_km/s": 2.53, "Debye_mean_of_the_sound_speeds_in_km/s": 2.85, "highest_sound_speed_in_any_direction_in_km/s": 5.72, "lowest_sound_speed_in_any_direction_in_km/s": 2.35, "acoustic_impedance_of_a_polycrystal_in_MRayl": 31.4, "Debye_temperature_from_the_elastic_constants_in_K": 332, "least_lattice_thermal_conductivity_at_300_K_by_Cahill's_model_in_W/(m_K)": 0.81, "lattice_thermal_conductivity_at_300_K_by_Slack's_formula_in_W/(m_K)": null}, "notes_on_the_results": {"notes": ["Sound, from the elastic constants by the DFT code's r²SCAN+D4: in a polycrystal 5.54 km/s lengthwise and 2.53 in shear, from a bulk modulus of 125 GPa, a shear modulus of 36.4 GPa and a density of 5.67 g/cm³. Its acoustic impedance is 31.4 MRayl.", "The three waves' speeds in km/s are 5.72, 2.35 and 2.35 along a. Over all directions they range from 2.35 to 5.72.", "Debye temperature: 332 K, from a mean speed of 2.85 km/s, which is over the single crystal's directions and weights the slowest waves most.", "Cahill's model gives 0.81 W/(m K) at 300 K for the conductivity that its lattice would have as a glass, which is roughly the least that it could have.", "In r²SCAN+D4 it is a metal, whose electrons carry and scatter heat, so Slack's estimate is left out.", "A scan of these strained cells with the program dftd4 found no sharp step in D4."]}, "run_times": {"this_calculation": ["r²SCAN+D4 relaxation in a fixed cell for the elastic constants, 3 runs (14 atoms, 10×10×10 k-mesh): from 23 s (2 steps) to 2.8 min (4 steps) on 16 vCPUs, summing to 4.8 min.", "dftd4, D4 dispersion coefficients under strain (14 atoms): 2 s on 4 vCPUs (AMD EPYC).", "Together these used 76 vCPU-minutes."]}}